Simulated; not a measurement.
{"formula": "Zr6IrSe2", "space_group": "P-62m", "property": "plasma frequency and Fermi velocity", "method": {"name": "r²SCAN", "program": "The DFT code and BoltzTraP2 26.3.1", "known_error": "In our tests on 28 metals, its plasma frequencies missed the measured ones by 13% in the median and were mostly too high, most of all in the magnets Fe and FeSn, at 1.7 and 2.6 times the measured."}, "notes": ["BoltzTraP2 interpolated the bands from 120 irreducible k-points. The sums over the Fermi surface are at 300 K, without spin–orbit coupling. The plasma frequency is Drude's, unscreened. All electrons are taken to have one mean free path λ, which isn't calculated. Correlations that make electrons heavier are left out."], "values": {"plasma_frequency_eV": 3.23, "rms_fermi_velocity_1e5_m_per_s": 3.9, "resistivity_times_mean_free_path_1e-16_ohm_m2": 19.4, "lowest_plasma_frequency_eV": 1.91, "highest_plasma_frequency_eV": 4.9, "resistivity_times_mean_free_path_along_best_axis_1e-16_ohm_m2": 8.64, "resistivity_times_mean_free_path_along_worst_axis_1e-16_ohm_m2": 51.5}, "structure": {"cell": {"a": 7.561, "c": 3.642}, "sites": [["Zr", "3f", 0.4149, 0, 0], ["Zr", "3g", 0.7445, 0, 0.5], ["Ir", "1a", 0, 0, 0], ["Se", "2d", "1/3", "2/3", 0.5]], "relaxed_in": "r²SCAN", "starting_structure": "a calculated one from the Alexandria database"}, "ground_state": {"method": "r²SCAN", "program": "dft", "energy_above_hull_meV_per_atom": 49, "magnetic_order": "none"}, "notes_on_the_results": {"notes": ["The plasma frequency is 1.91 eV in the ab plane and 4.90 along c, with a root mean square of 3.23. On their own k-mesh, these sums have 0.53 states per eV and atom at the Fermi level.", "The resistivity times λ is 51.5 × 10⁻¹⁶ Ω m² in the ab plane and 8.64 along c, with a harmonic mean of 19.4."]}, "run_times": {"this_property": ["r²SCAN single point with band energies (9 atoms, 297 k-points, bands at 49 k-points): 19 s on 4 vCPUs (AMD EPYC).", "r²SCAN single point with band energies, 2 runs (9 atoms, 297 k-points): 10 s (bands at 120 k-points) and 28 s (bands at 320 k-points) on 16 vCPUs (AMD EPYC).", "BoltzTraP2, band interpolation and Boltzmann transport, 2 runs (9 atoms): 3 s (8 bands, 49 irreducible k-points) and 3 s (9 bands, 120 irreducible k-points) on 4 vCPUs (AMD EPYC).", "Together these used 12 vCPU-minutes."]}}